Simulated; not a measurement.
{"material": "amorphous SiO₂/largely crystalline HfO₂ with an oxide layer of 75% Ac and 25% Y", "family": "dipole layers between amorphous silica and largely crystalline hafnia", "design": {"dopant": "Y", "codopant": "Ac", "share": 75}, "added_cations_1e14_per_cm2": {"Ac": 5.44, "Y": 1.81}, "method": "Learned potentials made this structure. NEP89 quenched the two films, and PET-MAD relaxed them, and then, with every mass set to 25 u, melted the middle of the stack at 5000 K, held it at 3200 K for 4.5 ps, cooled it to 1400 K in 9 ps and then to 100 K, and relaxed it. r²SCAN at 500 eV (PAW, Γ point, dipole correction) then relaxed it for up to 12 steps, towards 0.12 eV/Å. Atoms tagged 0 stayed where the potentials put them, and those tagged 2 moved as one body. The undoped stacks' and crystalline oxides' values were calculated beforehand in the DFT code, with the same PAW files. A threshold shift is the vacuum step of a blank, which is the same stack with a layer of HfO₂, less this stack's.", "check_against_measurements": "This method missed its check: for six elements, differences between mean shifts were 0.32 V off, where 0.25 was allowed and predicting no change gives 0.44. That supports a large change's direction, and not its size. The other quantities are unchecked. No measured shift was compared for Ac. Measured with Y alone, in other stacks: −0.14 V for 0.1 nm of its oxide, and −0.22 V for 0.7 nm (Zheng et al., IEEE Transactions on Electron Devices, 2022).", "limits": "There is no silicon channel, gate metal or fixed charge, and the layer was put at the interface by hand. The potentials have no explicit long-range electrostatics. PET-MAD's energies favour large dipoles more than r²SCAN's do, so it probably exaggerates differences between layers. The slab's free faces can set its gap. The melt's height is fixed by an assumed volume for each oxide, which the added thickness mostly repeats.", "note": "This is one small glass. Its step scatters from glass to glass by 0.6 to 1.2 V, depending on the layer, so only the mean of many is a prediction. A state's shares are as the DFT code divides it among the atoms, and another division would give other shares.", "zero_of_the_shifts": "The blank only adds HfO₂ to HfO₂, which should shift nothing, yet its vacuum step lies 0.26 ± 0.05 V from that of the stack with no layer, for an unknown cause. So the zero of these shifts is unsure by about that much, and those from the blank were mostly more negative than the measured ones.", "threshold_shift_of_all_cells_V": {"mean": -0.555, "standard_error": 0.07, "cells": 128, "mean_from_the_stack_with_no_layer": -0.291}, "r2SCAN": {"vacuum_step_hafnia_less_silica_eV": -0.543, "slab_gap_eV": 3.998, "highest_filled_state_shares": {"Si": 0.01, "O": 0.96, "Hf": 0.01, "Ac": 0.01, "Y": 0.0}, "lowest_empty_state_shares": {"Si": 0.0, "O": 0.41, "Hf": 0.56, "Ac": 0.03, "Y": 0.0}, "threshold_shift_V": -0.723, "largest_force_left_eV_per_angstrom": 0.032, "dopants": {"Ac": {"effective_coordination_number": 6.43, "oxygen_bond_angstrom": 2.564, "share_of_its_oxygens_on_Si": 0.47, "share_of_its_oxygens_on_Hf": 0.69}, "Y": {"effective_coordination_number": 5.9, "oxygen_bond_angstrom": 2.288, "share_of_its_oxygens_on_Si": 0.42, "share_of_its_oxygens_on_Hf": 0.83}}, "Si_O_Si_bridges": 38, "oxygens_on_one_Si": 19, "O_O_bonds": 0}, "structure_from_the_learned_potentials": {"cell_angstrom": [10.5, 10.5, 30.0], "elements": "Si O Si O O O O O O Si O O Si O O O Si O O O Si O O O Si O O O O O Si O Si Si Si Si Si Si O O O O O Si Si O O O Si O O Si O Si Si O O Si O Si O O O O Si O O O O O Si O O O O Hf O O O O Hf O O Hf O Hf Hf O O O O O Hf O Hf O Hf O Hf Hf Hf O Hf O Hf O Hf O Hf O O Hf O O Hf O Hf O O O O O O Hf Hf Hf Hf O O O O Hf O O O O O O O O O Hf O O O O Ac Ac Y O Ac O O Ac O Ac Y O O O O Ac O O", "tags": "11010110011110111000000011111010111100011100100100101001100110111001000112222112122212121111211211121212221122211211221112111221122222221111221211111111111111111111", "positions_angstrom": [[9.821, 3.267, 13.979], [9.403, 2.365, 12.689], [9.562, 9.841, 6.669], [9.145, 8.903, 9.974], [8.583, 8.67, 6.061], [2.773, 5.87, 13.846], [0.862, 3.556, 13.929], [3.155, 3.699, 8.224], [9.185, 4.072, 5.964], [5.359, 8.792, 15.426], [2.404, 0.59, 9.982], [10.445, 8.772, 12.394], [7.562, 8.507, 9.829], [2.905, 9.26, 7.957], [3.819, 8.978, 10.459], [5.655, 3.299, 10.17], [2.651, 9.525, 9.544], [1.441, 1.63, 7.66], [7.373, 2.01, 6.144], [2.531, 6.176, 7.674], [7.741, 3.559, 6.595], [5.068, 5.57, 7.954], [2.299, 7.861, 5.733], [6.284, 1.317, 8.415], [1.335, 1.458, 10.82], [1.218, 2.833, 9.973], [1.255, 8.845, 10.134], [5.781, 5.379, 11.839], [10.293, 0.605, 10.882], [8.574, 0.166, 7.686], [8.81, 1.329, 11.619], [7.752, 3.458, 8.251], [2.024, 0.658, 13.736], [6.877, 2.572, 9.325], [4.75, 4.34, 11.128], [8.156, 5.855, 14.484], [7.122, 0.737, 7.159], [2.515, 6.272, 6.056], [0.587, 4.054, 7.679], [3.876, 3.622, 12.271], [7.945, 2.038, 10.457], [3.749, 5.301, 10.151], [2.121, 0.061, 5.756], [1.067, 1.28, 6.091], [8.482, 3.016, 16.782], [4.037, 5.784, 5.579], [10.129, 0.573, 5.756], [7.382, 7.17, 10.742], [3.575, 5.255, 8.508], [0.416, 9.106, 7.181], [9.129, 6.848, 15.351], [7.108, 8.424, 6.76], [0.686, 0.202, 14.549], [5.492, 5.781, 6.393], [1.964, 9.177, 6.63], [6.626, 9.693, 10.271], [1.699, 1.562, 12.359], [1.657, 3.068, 8.396], [7.347, 8.009, 8.319], [6.493, 6.82, 12.028], [8.884, 4.573, 13.86], [6.373, 9.893, 6.6], [6.745, 8.036, 15.883], [5.847, 10.026, 14.455], [10.376, 9.258, 10.896], [0.985, 2.749, 5.382], [1.237, 5.369, 5.508], [7.572, 6.761, 13.27], [6.233, 7.219, 6.127], [6.572, 4.59, 6.067], [0.334, 4.105, 6.079], [8.004, 0.213, 12.409], [4.645, 9.39, 16.787], [2.429, 8.167, 22.798], [0.666, 3.233, 24.613], [4.178, 7.053, 23.085], [5.923, 5.646, 22.599], [0.647, 1.788, 20.797], [9.028, 1.994, 18.016], [7.682, 0.426, 24.55], [8.01, 6.658, 17.18], [4.174, 3.237, 24.611], [0.672, 0.424, 24.556], [4.171, 1.802, 23.086], [3.377, 4.08, 20.265], [0.678, 7.05, 23.091], [9.186, 2.121, 20.135], [7.669, 3.236, 24.609], [2.09, 6.318, 18.474], [6.938, 2.818, 16.482], [10.342, 9.808, 18.188], [4.48, 3.659, 15.343], [9.42, 4.386, 24.186], [4.321, 1.561, 20.953], [6.126, 0.602, 20.437], [2.416, 0.39, 22.601], [8.208, 10.126, 18.108], [1.472, 7.955, 16.498], [5.552, 4.552, 16.751], [2.42, 4.385, 24.186], [3.017, 10.285, 20.578], [5.921, 2.918, 22.791], [0.891, 8.068, 18.378], [4.17, 5.677, 24.552], [0.668, 1.8, 23.084], [4.184, 8.485, 24.613], [9.398, 5.825, 20.458], [0.634, 6.878, 20.935], [5.923, 4.387, 24.18], [7.677, 8.486, 24.611], [5.928, 8.17, 22.79], [2.846, 6.645, 15.817], [4.396, 6.22, 16.954], [9.421, 5.646, 22.605], [2.38, 5.814, 20.427], [7.312, 2.206, 21.002], [9.431, 9.638, 24.182], [9.431, 8.168, 22.798], [4.19, 6.655, 20.782], [8.763, 10.486, 16.206], [6.291, 0.448, 18.438], [0.682, 8.482, 24.618], [9.473, 2.564, 15.475], [2.85, 3.836, 14.16], [2.094, 2.687, 19.631], [7.673, 1.802, 23.08], [5.93, 9.635, 24.181], [7.719, 6.666, 20.924], [6.602, 5.727, 18.263], [5.925, 0.393, 22.599], [7.669, 5.678, 24.558], [7.677, 7.053, 23.085], [4.174, 0.426, 24.554], [2.419, 2.914, 22.801], [9.426, 0.392, 22.595], [2.414, 5.642, 22.603], [2.062, 4.807, 15.979], [1.287, 2.655, 17.79], [7.58, 8.294, 18.32], [7.036, 5.453, 15.574], [0.672, 5.675, 24.563], [2.429, 9.635, 24.186], [4.827, 9.532, 20.466], [9.42, 2.92, 22.793], [4.977, 3.329, 18.199], [8.967, 4.526, 17.111], [2.95, 7.722, 12.416], [5.914, 4.448, 20.386], [0.648, 4.761, 17.588], [5.433, 7.978, 12.352], [8.712, 9.221, 14.242], [2.83, 0.877, 18.96], [2.325, 8.735, 19.587], [5.047, 7.854, 18.716], [0.81, 4.39, 19.832], [4.708, 1.364, 16.727], [0.306, 0.904, 16.621], [4.155, 7.89, 14.752], [2.955, 9.977, 13.133], [9.774, 6.666, 18.453], [8.62, 4.051, 20.006], [5.369, 10.411, 12.012], [2.854, 1.671, 14.713], [8.307, 0.244, 20.022]]}, "structure_after_r2SCAN": {"cell_angstrom": [10.5, 10.5, 30.0], "elements": "Si O Si O O O O O O Si O O Si O O O Si O O O Si O O O Si O O O O O Si O Si Si Si Si Si Si O O O O O Si Si O O O Si O O Si O Si Si O O Si O Si O O O O Si O O O O O Si O O O O Hf O O O O Hf O O Hf O Hf Hf O O O O O Hf O Hf O Hf O Hf Hf Hf O Hf O Hf O Hf O Hf O O Hf O O Hf O Hf O O O O O O Hf Hf Hf Hf O O O O Hf O O O O O O O O O Hf O O O O Ac Ac Y O Ac O O Ac O Ac Y O O O O Ac O O", "tags": "11010110011110111000000011111010111100011100100100101001100110111001000112222112122212121111211211121212221122211211221112111221122222221111221211111111111111111111", "positions_angstrom": [[10.087, 3.29, 13.717], [9.676, 2.366, 12.441], [9.562, 9.841, 6.669], [9.304, 8.785, 9.844], [8.583, 8.67, 6.061], [3.119, 5.804, 13.801], [1.099, 3.694, 13.613], [3.155, 3.699, 8.224], [9.185, 4.072, 5.964], [5.587, 8.7, 15.325], [2.508, 0.615, 9.908], [10.583, 8.666, 12.271], [7.696, 8.466, 9.806], [2.905, 9.26, 7.957], [3.966, 9.009, 10.412], [5.706, 3.296, 10.12], [2.774, 9.542, 9.538], [1.441, 1.63, 7.66], [7.373, 2.01, 6.144], [2.531, 6.176, 7.674], [7.741, 3.559, 6.595], [5.068, 5.57, 7.954], [2.299, 7.861, 5.733], [6.284, 1.317, 8.415], [1.42, 1.425, 10.773], [1.243, 2.822, 9.968], [1.396, 8.818, 10.062], [5.854, 5.361, 11.775], [10.403, 0.528, 10.764], [8.574, 0.166, 7.686], [8.951, 1.294, 11.511], [7.752, 3.458, 8.251], [2.158, 0.571, 13.66], [6.914, 2.55, 9.318], [4.818, 4.328, 11.083], [8.382, 5.801, 14.252], [7.122, 0.737, 7.159], [2.515, 6.272, 6.056], [0.587, 4.054, 7.679], [4.004, 3.528, 12.199], [8.01, 2.005, 10.403], [3.774, 5.292, 10.144], [2.121, 0.061, 5.756], [1.067, 1.28, 6.091], [8.85, 2.96, 16.518], [4.037, 5.784, 5.579], [10.129, 0.573, 5.756], [7.492, 7.089, 10.635], [3.575, 5.255, 8.508], [0.416, 9.106, 7.181], [9.397, 6.771, 15.092], [7.108, 8.424, 6.76], [0.817, 0.0, 14.354], [5.492, 5.781, 6.393], [1.964, 9.177, 6.63], [6.859, 9.709, 10.26], [1.82, 1.476, 12.3], [1.657, 3.068, 8.396], [7.347, 8.009, 8.319], [6.594, 6.796, 11.931], [9.071, 4.533, 13.568], [6.373, 9.893, 6.6], [6.961, 7.955, 15.837], [6.068, 9.983, 14.422], [10.503, 9.186, 10.793], [0.985, 2.749, 5.382], [1.237, 5.369, 5.508], [7.713, 6.745, 13.125], [6.233, 7.219, 6.127], [6.572, 4.59, 6.067], [0.334, 4.105, 6.079], [8.186, 0.218, 12.368], [4.811, 9.253, 16.671], [2.912, 8.18, 22.512], [1.149, 3.246, 24.327], [4.661, 7.066, 22.798], [6.406, 5.66, 22.313], [1.151, 1.786, 20.55], [9.444, 1.982, 17.76], [8.165, 0.439, 24.264], [8.405, 6.531, 16.954], [4.657, 3.25, 24.325], [1.155, 0.437, 24.269], [4.654, 1.815, 22.8], [3.881, 4.175, 19.993], [1.161, 7.063, 22.805], [9.678, 2.076, 19.855], [8.152, 3.249, 24.323], [2.488, 6.318, 18.149], [7.304, 2.757, 16.261], [10.781, 9.834, 18.004], [4.753, 3.482, 15.192], [9.903, 4.399, 23.9], [4.762, 1.628, 20.672], [6.544, 0.63, 20.16], [2.899, 0.403, 22.315], [8.647, 10.065, 17.903], [1.782, 7.99, 16.282], [5.875, 4.429, 16.544], [2.902, 4.398, 23.9], [3.426, 10.254, 20.292], [6.404, 2.931, 22.505], [1.258, 8.059, 18.162], [4.653, 5.69, 24.266], [1.15, 1.813, 22.798], [4.667, 8.498, 24.327], [9.874, 5.81, 20.206], [1.087, 6.92, 20.653], [6.406, 4.4, 23.894], [8.16, 8.499, 24.324], [6.411, 8.183, 22.503], [3.174, 6.591, 15.797], [4.774, 6.101, 16.814], [9.904, 5.659, 22.319], [2.862, 5.884, 20.131], [7.792, 2.224, 20.712], [9.914, 9.651, 23.896], [9.914, 8.181, 22.511], [4.65, 6.724, 20.556], [9.143, 10.487, 16.046], [6.68, 0.237, 18.197], [1.165, 8.496, 24.332], [9.828, 2.541, 15.199], [3.056, 3.818, 14.101], [2.64, 2.707, 19.421], [8.156, 1.815, 22.794], [6.413, 9.648, 23.895], [8.199, 6.657, 20.658], [7.014, 5.613, 18.036], [6.408, 0.406, 22.313], [8.152, 5.691, 24.272], [8.16, 7.066, 22.799], [4.657, 0.439, 24.268], [2.902, 2.927, 22.515], [9.909, 0.406, 22.308], [2.897, 5.655, 22.317], [2.346, 4.734, 15.862], [1.665, 2.611, 17.677], [8.162, 8.197, 18.096], [7.314, 5.369, 15.366], [1.155, 5.688, 24.277], [2.912, 9.648, 23.9], [5.246, 9.562, 20.264], [9.903, 2.933, 22.506], [5.358, 3.197, 18.012], [9.336, 4.478, 16.831], [3.079, 7.68, 12.381], [6.378, 4.4, 20.135], [0.973, 4.679, 17.468], [5.561, 7.966, 12.236], [8.954, 9.169, 14.136], [3.308, 0.862, 18.682], [2.733, 8.705, 19.35], [5.634, 7.858, 18.506], [1.345, 4.416, 19.679], [4.977, 1.228, 16.536], [0.727, 0.881, 16.393], [4.408, 7.802, 14.631], [3.216, 9.991, 13.116], [10.204, 6.573, 18.216], [9.187, 4.015, 19.706], [5.538, 10.426, 11.988], [2.768, 1.608, 14.782], [8.72, 0.235, 19.805]]}, "run_times": ["melt and quench of 2 cells with the learned potential PET-MAD, 64 runs (164 atoms): 2,298 to 8,428 s each on 4 vCPUs (AMD EPYC, Intel Xeon).", "r²SCAN relaxation, 128 runs (164 atoms): 363 to 3,059 s each on 16 vCPUs (AMD EPYC, Intel Xeon).", "HSE06 single point, 4 runs (164 atoms): 1,008 to 1,417 s each on 16 vCPUs (AMD EPYC, Intel Xeon)."]}